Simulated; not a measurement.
{"material": "amorphous Sc₀.₉Zr₀.₁O₁.₅₅ on GaN", "family": "amorphous insulators on GaN and silicon carbide", "design": {"channel": "GaN", "host": "Sc", "guest": "Zr", "share": 0.1, "nitrogen": 0}, "what": "one cell of amorphous Sc₀.₉Zr₀.₁O₁.₅₅", "formula": "Sc36Zr4O62", "method": "Quenched from the melt with the learned potential PET-MAD, which also gave the vibrations, and relaxed with its cell in r²SCAN (our DFT code). The gap with vibrations is from one snapshot, so its difference from the gap at rest is noisy. A gap is at Γ. It passes over one filled level for every 20 anions, and up to as many empty ones that are spread over fewer than ten atoms. Our DFT code is version 0.2.0, and VASP is version 6.6.1, in our patched build r10. PET-MAD gives forces in two ways, as the gradient of its energy and by a quicker direct prediction, which needn't agree with it. This cell was quenched with the gradient, and the glasses in the method's own check against measurements with the direct forces. The optical permittivity is from r²SCAN in VASP.", "check_against_measurements": {"summary": "Barriers for holes were compared with 18 photoemission values from three groups, mostly of simple oxides on GaN. A change of insulator within one group's values was 0.63 eV off, against 1.03 eV for predicting no change, but among the metal oxides alone it was hardly better than predicting no change. Barriers for electrons failed the same check (1.6 eV off, no better than no change), and oxynitrides, the interface's own dipole and the other properties are unchecked.", "properties": {"barrier for holes": {"bar": "missed, with an error in a change of 0.63 eV, where 0.5 was allowed and predicting no change gives 1.03", "least_change_taken_as_resolved": "0.65 eV"}}, "failed": {"barrier for electrons": "an error in a change of 1.63 eV, against a bar of 0.50 and 1.60 for predicting no change"}}, "known_limit": "Against 12 measured cases on GaN and SiC, ten of this method's conduction edges were within about 0.8 eV, as often high as low. MgO's was about 3 eV too low, and that of an oxide of Al and Ti 1.5 eV too high. So a change in the barrier for electrons between insulators was no better than predicting none.", "caveats": ["By our own rule, a cell is partly crystallised if its cations' strongest Bragg peak is over half a perfect crystal's. Glassy ones have 0.15 to 0.4 of it, and some lie between.", "The hybrid's gaps of these glasses can miss those of real films by about 2 eV either way. Silica's is 9.9 eV against a measured 8.9 (Afanas'ev and Stesmans, 2000), and MgO's barriers on GaN are 2.3 eV for holes and 0.1 for electrons, against a measured 1.2 and 2.8 (Supardan and colleagues, 2019)."], "quench_ps": 14.4, "partly_crystallised": false, "density_g_cm3": 3.847, "optical_permittivity_zz": 4.163, "gap_ev": {"r2scan": 4.167, "hse06": 5.369, "dielectric_dependent_pbe0": 6.037, "dielectric_dependent_pbe0_with_vibrations": 5.717}, "cations": {"Sc": {"anions_around": 5.833, "median_bond_angstrom": 2.098}, "Zr": {"anions_around": 6.75, "median_bond_angstrom": 2.129}}, "largest_force_left_ev_angstrom": 0.023, "structure_from_learned_potential": {"lattice_angstrom": [[10.872, 0.0, 0.0], [0.0, 10.872, 0.0], [0.0, 0.0, 10.872]], "sites_fractional": [["O", 0.6194, 0.7287, 0.1291], ["Sc", 0.8115, 0.4804, 0.5413], ["Sc", 0.5746, 0.9434, 0.6063], ["Sc", 0.7826, 0.7109, 0.7431], ["O", 0.4556, 0.7757, 0.3543], ["O", 0.016, 0.159, 0.4427], ["O", 0.2235, 0.3321, 0.1737], ["Sc", 0.3935, 0.0914, 0.0842], ["Sc", 0.5962, 0.4536, 0.7507], ["Sc", 0.2605, 0.7088, 0.4178], ["O", 0.7486, 0.2937, 0.1717], ["O", 0.0846, 0.0083, 0.2112], ["Sc", 0.4633, 0.395, 0.0239], ["Sc", 0.2678, 0.5727, 0.8046], ["O", 0.7537, 0.1867, 0.9414], ["O", 0.9325, 0.3432, 0.6551], ["O", 0.4999, 0.2466, 0.1363], ["O", 0.6394, 0.6063, 0.8541], ["Sc", 0.509, 0.7148, 0.7737], ["O", 0.5365, 0.0558, 0.9587], ["Sc", 0.026, 0.7794, 0.8749], ["Sc", 0.1043, 0.1338, 0.8645], ["O", 0.8535, 0.7184, 0.9117], ["O", 0.65, 0.0995, 0.7063], ["O", 0.6645, 0.599, 0.6151], ["Sc", 0.9993, 0.7143, 0.5408], ["O", 0.0553, 0.8377, 0.044], ["Sc", 0.2303, 0.5089, 0.1219], ["O", 0.0594, 0.5478, 0.1341], ["Sc", 0.3137, 0.1333, 0.5911], ["O", 0.7504, 0.957, 0.031], ["O", 0.8577, 0.6305, 0.4264], ["Sc", 0.7431, 0.7056, 0.2916], ["O", 0.1858, 0.4464, 0.6721], ["O", 0.375, 0.5692, 0.4667], ["O", 0.3782, 0.9024, 0.1069], ["O", 0.182, 0.7401, 0.5932], ["Sc", 0.892, 0.288, 0.0155], ["O", 0.8491, 0.4527, 0.9186], ["O", 0.9766, 0.906, 0.4763], ["O", 0.3988, 0.0254, 0.7203], ["Zr", 0.9933, 0.4604, 0.8002], ["Sc", 0.0291, 0.9797, 0.65], ["O", 0.0465, 0.3124, 0.8978], ["Zr", 0.9757, 0.5355, 0.2895], ["O", 0.8129, 0.5668, 0.1928], ["Sc", 0.3456, 0.4261, 0.577], ["O", 0.564, 0.0092, 0.2083], ["O", 0.2444, 0.1375, 0.9889], ["Sc", 0.5343, 0.6688, 0.4924], ["O", 0.691, 0.3451, 0.633], ["O", 0.2811, 0.6755, 0.1959], ["Sc", 0.5889, 0.2276, 0.5129], ["O", 0.0924, 0.6468, 0.3842], ["O", 0.8252, 0.0815, 0.247], ["O", 0.2619, 0.2896, 0.4695], ["O", 0.9822, 0.4013, 0.4209], ["O", 0.4463, 0.2688, 0.6395], ["O", 0.2093, 0.9855, 0.5533], ["Sc", 0.1161, 0.0021, 0.3903], ["O", 0.5274, 0.3291, 0.8679], ["O", 0.3198, 0.4962, 0.9607], ["O", 0.5124, 0.325, 0.3853], ["O", 0.146, 0.1743, 0.6824], ["O", 0.6031, 0.5829, 0.3384], ["Sc", 0.1264, 0.1772, 0.1381], ["Sc", 0.8095, 0.9606, 0.3974], ["Sc", 0.4238, 0.96, 0.3263], ["Sc", 0.8133, 0.2015, 0.6563], ["O", 0.0948, 0.6092, 0.8556], ["O", 0.6085, 0.486, 0.0779], ["Sc", 0.6737, 0.1367, 0.1096], ["Sc", 0.7521, 0.5912, 0.011], ["O", 0.9824, 0.2934, 0.1878], ["Sc", 0.467, 0.6497, 0.2149], ["O", 0.1316, 0.9338, 0.7978], ["Sc", 0.5034, 0.159, 0.8024], ["O", 0.3405, 0.7456, 0.8305], ["O", 0.7633, 0.1354, 0.4872], ["Sc", 0.0878, 0.3043, 0.5495], ["Zr", 0.8761, 0.2443, 0.3314], ["O", 0.4351, 0.5387, 0.7114], ["Sc", 0.2819, 0.8675, 0.6948], ["O", 0.4556, 0.7977, 0.6128], ["O", 0.9345, 0.8197, 0.699], ["O", 0.9053, 0.0739, 0.7543], ["O", 0.2436, 0.8772, 0.3351], ["O", 0.6497, 0.8529, 0.7681], ["O", 0.6773, 0.8538, 0.4731], ["Sc", 0.3521, 0.2924, 0.2939], ["O", 0.7493, 0.372, 0.3941], ["O", 0.9132, 0.5837, 0.6656], ["O", 0.8503, 0.8452, 0.2575], ["Sc", 0.2075, 0.8432, 0.1524], ["Sc", 0.5744, 0.8923, 0.0675], ["Sc", 0.9246, 0.9548, 0.1224], ["O", 0.3115, 0.1109, 0.2582], ["O", 0.4807, 0.0622, 0.4806], ["Zr", 0.6229, 0.4109, 0.2538], ["O", 0.9876, 0.1123, 0.0142], ["O", 0.417, 0.4667, 0.2081], ["Sc", 0.7506, 0.0212, 0.8587]]}, "structure_after_r2scan": {"lattice_angstrom": [[10.784, -0.05, 0.208], [-0.05, 10.992, 0.002], [0.208, 0.002, 10.839]], "sites_fractional": [["O", 0.6224, 0.7279, 0.1279], ["Sc", 0.7865, 0.5013, 0.5479], ["Sc", 0.566, 0.9461, 0.6149], ["Sc", 0.7762, 0.7187, 0.7506], ["O", 0.4562, 0.773, 0.3501], ["O", 0.0178, 0.155, 0.4403], ["O", 0.2611, 0.3148, 0.1517], ["Sc", 0.4038, 0.0847, 0.0864], ["Sc", 0.586, 0.4486, 0.7683], ["Sc", 0.255, 0.7047, 0.4155], ["O", 0.7617, 0.2971, 0.1748], ["O", 0.0924, 0.0038, 0.2042], ["Sc", 0.4477, 0.3824, 0.0428], ["Sc", 0.2633, 0.5671, 0.8229], ["O", 0.762, 0.1888, 0.9481], ["O", 0.9298, 0.35, 0.6389], ["O", 0.5099, 0.2373, 0.1445], ["O", 0.6323, 0.6057, 0.8594], ["Sc", 0.5032, 0.7094, 0.7713], ["O", 0.5462, 0.0538, 0.9539], ["Sc", 0.022, 0.7784, 0.8739], ["Sc", 0.1205, 0.1336, 0.8582], ["O", 0.847, 0.7197, 0.9164], ["O", 0.6361, 0.1102, 0.7045], ["O", 0.6496, 0.6154, 0.6225], ["Sc", 0.9911, 0.7228, 0.5392], ["O", 0.0583, 0.8317, 0.0427], ["Sc", 0.2279, 0.4993, 0.1445], ["O", 0.0557, 0.536, 0.1438], ["Sc", 0.3103, 0.1301, 0.5866], ["O", 0.7573, 0.959, 0.0267], ["O", 0.8487, 0.643, 0.4284], ["Sc", 0.7412, 0.7123, 0.2848], ["O", 0.1796, 0.4442, 0.676], ["O", 0.3712, 0.5733, 0.4786], ["O", 0.3825, 0.8988, 0.0996], ["O", 0.1723, 0.7475, 0.5882], ["Sc", 0.9045, 0.2873, 0.0114], ["O", 0.8487, 0.449, 0.917], ["O", 0.9729, 0.9094, 0.4754], ["O", 0.3889, 0.0224, 0.7191], ["Zr", 0.9923, 0.4588, 0.787], ["Sc", 0.0235, 0.9841, 0.6478], ["O", 0.0499, 0.312, 0.8832], ["Zr", 0.9637, 0.534, 0.3001], ["O", 0.8053, 0.5677, 0.1905], ["Sc", 0.3429, 0.4269, 0.5851], ["O", 0.565, 0.0039, 0.2054], ["O", 0.2701, 0.1373, 0.9708], ["Sc", 0.5273, 0.6762, 0.4913], ["O", 0.681, 0.3559, 0.6326], ["O", 0.2837, 0.6697, 0.2009], ["Sc", 0.5813, 0.2212, 0.5247], ["O", 0.0854, 0.6456, 0.386], ["O", 0.8302, 0.0853, 0.2437], ["O", 0.2734, 0.2882, 0.4701], ["O", 0.0252, 0.3906, 0.3935], ["O", 0.4355, 0.2664, 0.6496], ["O", 0.2093, 0.9838, 0.5465], ["Sc", 0.12, 0.9996, 0.3849], ["O", 0.5149, 0.3235, 0.8809], ["O", 0.3188, 0.5029, 0.9804], ["O", 0.5364, 0.3201, 0.3857], ["O", 0.1406, 0.1702, 0.6737], ["O", 0.6047, 0.5858, 0.3441], ["Sc", 0.1413, 0.1697, 0.1299], ["Sc", 0.8098, 0.9684, 0.3961], ["Sc", 0.4251, 0.955, 0.3296], ["Sc", 0.8086, 0.2116, 0.6508], ["O", 0.0849, 0.6081, 0.8497], ["O", 0.5972, 0.486, 0.0855], ["Sc", 0.6829, 0.1378, 0.1178], ["Sc", 0.7486, 0.5859, 0.01], ["O", 0.0004, 0.2785, 0.1763], ["Sc", 0.4702, 0.6398, 0.2131], ["O", 0.1241, 0.9383, 0.7955], ["Sc", 0.48, 0.1573, 0.8093], ["O", 0.3291, 0.7399, 0.8285], ["O", 0.7626, 0.1536, 0.4805], ["Sc", 0.0907, 0.3016, 0.5397], ["Zr", 0.8905, 0.2482, 0.3274], ["O", 0.4284, 0.5309, 0.7232], ["Sc", 0.2747, 0.8644, 0.6931], ["O", 0.4491, 0.7999, 0.6152], ["O", 0.9289, 0.8228, 0.7016], ["O", 0.8889, 0.0774, 0.74], ["O", 0.2429, 0.8708, 0.3309], ["O", 0.6389, 0.8552, 0.7734], ["O", 0.6711, 0.8688, 0.4752], ["Sc", 0.3705, 0.2826, 0.2976], ["O", 0.7914, 0.4046, 0.3814], ["O", 0.9004, 0.5876, 0.6646], ["O", 0.8505, 0.852, 0.2569], ["Sc", 0.2117, 0.8352, 0.1489], ["Sc", 0.5823, 0.8892, 0.0627], ["Sc", 0.9305, 0.9558, 0.1168], ["O", 0.3144, 0.1028, 0.2628], ["O", 0.4773, 0.0632, 0.4813], ["Zr", 0.6409, 0.4193, 0.2557], ["O", 0.0044, 0.1087, 0.0061], ["O", 0.4145, 0.4614, 0.2294], ["Sc", 0.7375, 0.0323, 0.8579]]}, "run_times": ["r²SCAN and HSE06 on the channel's crystal in our DFT code (4 atoms): 11 s on 16 vCPUs (Intel Xeon).", "melt and quench of the insulator on the channel with PET-MAD, 10 runs (284 atoms): 748 to 1,883 s each on 16 vCPUs (AMD EPYC, Intel Xeon).", "r²SCAN relaxation of the stack in our DFT code, 10 runs (374 atoms): 295 to 834 s each on 16 vCPUs (Intel Xeon).", "melt, quench and vibrations of the glass with PET-MAD, on its energy's gradient, 6 runs (102 atoms): 2,835 to 3,327 s each on 4 vCPUs (AMD EPYC).", "r²SCAN relaxation of the glass in our DFT code, 6 runs (102 atoms): 79 to 308 s each on 16 vCPUs (AMD EPYC, Intel Xeon).", "levels of the glass in our DFT code, once with HSE06 and twice with dielectric-dependent PBE0, 6 runs (102 atoms): 194 to 347 s each on 16 vCPUs (AMD EPYC, Intel Xeon)."]}